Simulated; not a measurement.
{"formula": "WP2", "space_group": "C2/m", "property": "band gap", "method": {"name": "HSE06, without phonons or spin–orbit coupling, but for the values that name the coupling", "program": "dft", "known_error": "In our tests HSE06 closed several narrow gaps, of up to 0.3 eV, and an optical one of 0.75 eV. A zero can also be false where the real crystal has a lower symmetry."}, "notes": ["The remaining notes are on the crystal's structure and ground state.", "A real form can lie above another if it is made at high pressure or temperature. DFT can also misrank two forms, as r²SCAN puts rutile above anatase, and hcp Co above bcc."], "structure": {"cell": {"a": 8.483, "b": 3.19, "c": 7.476, "beta": 119.28}, "sites": [["W", "4i", 0.158, 0, 0.2067], ["P", "4i", 0.1385, 0, 0.5252], ["P", "4i", 0.4, 0, 0.0991]], "relaxed_in": "r²SCAN", "starting_structure": "a measured one from the Crystallography Open Database"}, "values": {"band_gap_eV": 0.0, "band_gap_with_spin_orbit_eV": 0.0}, "measured": ["Measured on WP2 (Cmc21): band gap 0 eV (a metal, no gap)."], "ground_state": {"method": "r²SCAN", "program": "dft", "energy_above_hull_meV_per_atom": 36, "band_gap_eV": 0.0, "band_gap_with_spin_orbit_eV": 0.0, "magnetic_order": "none"}, "notes_on_the_results": {"notes": ["When HSE06 is made self-consistent with spin–orbit coupling, there is still no gap.", "The remaining notes are on the crystal's structure and ground state.", "The crystal lies 36 meV per atom above another structure of this formula, one from our own calculations in space group P-6m2."]}, "run_times": {"this_property": ["HSE06 single point with band energies (6 atoms, 225 k-points, bands at 11 k-points): 1.8 min on 16 vCPUs (AMD EPYC).", "r²SCAN+SOC single point with band energies (6 atoms, 384 k-points, with a search for the band edges over many further k-points): 10 s on 16 vCPUs (AMD EPYC).", "HSE06+SOC single point with band energies (6 atoms, 225 k-points, bands at 3 k-points): 4.2 min on 16 vCPUs (AMD EPYC).", "Together these used 98 vCPU-minutes."]}}